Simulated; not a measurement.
{"formula": "Ca6Ag5Ge", "space_group": "Cmmm", "property": "orbital make-up of the electronic states", "method": {"name": "r²SCAN, with Löwdin's projections of the states", "program": "our DFT code", "known_error": "In our tests on 61 crystals, our DFT code and VASP agreed within 0.05 eV on a centre and 1 point on a share nine times in ten, but another choice of orbitals often changes a share by 10 to 60% of itself, and typically moves a centre by 0.1 eV, or by 0.3 for an early metal's d and 0.7 for a metal's p."}, "notes": ["Our DFT code projects the states on free atoms' orbitals, made orthogonal by Löwdin's method, and our own script averages over energy, so counts and shares are approximate.", "A shell's centre is the mean energy of the middle 80% of its filled states, over all its element's atoms, and its marks are the means around their 10% and 90% points. Its count includes its share of the bonds, so a formally empty shell has one too.", "Energies are from the Fermi level, and states are counted down to −12 eV, or −17 for Ge 4s and Ge 4p. A shell may have gaps between its marks, so its centre is a mean and needn't be a level. Weight in a distant band can pull a mark far out, and the centre too.", "Densities of states are of both spins, and are converged to about 5%, except beside narrow peaks and in dips. Those at the Fermi level are averaged over about 0.1 eV, so beside a steep edge they take in its tail.", "The empty d shell of Ca is projected on for the shares, and not for the counts.", "The d shell of Ca is wide enough to take in part of the neighbours' states, so its weight at the Fermi level can be too high."], "caution": "Some of these results are doubtful; see the notes after them.", "values": {"filled_shells": {"Ag 4d": {"electrons_per_atom": 9.9, "centre_eV": -5.0, "lower_mark_eV": -5.3, "upper_mark_eV": -4.7}, "Ge 4s": {"electrons_per_atom": 1.8, "centre_eV": -7.94, "lower_mark_eV": -8.2, "upper_mark_eV": -4.9}, "Ge 4p": {"electrons_per_atom": 4.2, "centre_eV": -1.52, "lower_mark_eV": -3.4, "upper_mark_eV": -0.5}}, "states_at_the_fermi_level_per_eV_per_atom": 0.53, "mean_states_per_eV_per_atom_in_ranges_from_the_fermi_level": {"−1.5 to 0 eV": 0.41, "−0.3 to 0 eV": 0.45, "0 to 0.3 eV": 0.56, "0 to 1.5 eV": 0.53}, "shares_at_the_fermi_level_percent": {"Ca 3d": 48, "Ge 4p": 6, "Ag 4d": 2, "the rest": 44}, "states_at_the_fermi_level_per_eV_per_atom_of_its_element": {"Ca 3d": 0.51, "Ag 4d": 0.027, "Ge 4s": 0.025, "Ge 4p": 0.4}}, "structure": {"cell": {"a": 5.131, "b": 15.438, "c": 7.487}, "sites": [["Ca", "4k", 0, 0, 0.2575], ["Ca", "8n", 0, 0.3373, 0.2529], ["Ag", "2b", 0.5, 0, 0], ["Ag", "4i", 0, 0.1668, 0], ["Ag", "4j", 0, 0.1724, 0.5], ["Ge", "2c", 0.5, 0, 0.5]], "relaxed_in": "r²SCAN", "starting_structure": "a calculated one from the Alexandria database"}, "ground_state": {"method": "r²SCAN", "program": "our DFT code", "energy_above_hull_meV_per_atom": 42, "magnetic_order": "none"}, "notes_on_the_results": {"notes": ["Within 1.5 eV of the Fermi level the density of states, per eV and atom and averaged over about 0.1 eV, is highest (0.57) at the upper end of that range. Within 1.5 eV of the Fermi level it is lowest (0.33) at −0.75 eV.", "The rest of the states lies in shells that aren't named, such as most elements' outer s, or in no orbital, as between the atoms. At the Fermi level it is so large that the named shells are a poor description. Most metals' empty p shells aren't projected on, so their neighbours' counts and shares take in part of that weight.", "The remaining notes are on the crystal's structure and ground state.", "The crystal's relaxation began in space group P2/m with 12 atoms in the primitive cell, and ended within 0.03 Å of the higher symmetry of space group Cmmm."]}, "run_times": {"this_property": ["Our DFT code, r²SCAN single point with density of states, 2 runs (12 atoms, 175 k-points, 1,134-point k-mesh for the density of states): 57 to 58 s each on 16 vCPUs (AMD EPYC).", "Of these, the runs added for the analysis of the shells (methods run: r²SCAN) used 15 vCPU-minutes.", "Of these, the runs added for the analysis of the Fermi level (methods run: r²SCAN) used 15 vCPU-minutes.", "A calculation may also rest on runs that weren't added for it."]}}